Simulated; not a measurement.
{"formula": "Ca5NbN5", "space_group": "Pbcm", "property": "relaxed structure and formation energy", "method": {"name": "r²SCAN", "program": "dft", "known_error": "On compounds other than oxides and halides in our tests, it missed measured formation enthalpies by 0.06 eV per atom and volumes by 1.6% on average. Its competing phases and elements may have used any of our builds. Put on one zero, their energies agreed within 0.13 meV per atom in nine of ten, but about one magnetic run in fifty ended in another state."}, "notes": ["A learned potential took the relaxation's first steps, and DFT finished it. No distortion of lower symmetry was looked for, except any that an order of spins or orbitals brings, so the crystal may be unstable against one.", "The hull is built from a list of measured and predicted phases of these elements, in the same method. Most of those were relaxed by a learned potential and then loosely by DFT, which in a few left the potential's cell as it was.", "In our tests the cohesive energies of 22 transition metals missed by 0.4 eV per atom on average, and a compound carries its elements' errors in proportion.", "A label such as Ca1 counts that element's sites, in the structure's order.", "The formation energy is relative to fcc Ca, bcc Nb and N₂ molecules.", "The gap in r²SCAN is typically 20 to 30% too narrow, by our tests."], "values": {"formation_energy_eV_per_atom": -1.271, "energy_above_hull_meV_per_atom": 0, "cohesive_energy_eV_per_atom": 4.98, "band_gap_eV": 1.98, "gap_is_direct": false, "least_direct_gap_eV": 2.02, "density_g_per_cm3": 3.38, "volume_Å3_per_atom": 16.24, "magnetic_order": "none", "dimensions_of_bonding": 3, "is_polar": false, "nearest_neighbours_Å": {"Nb–N": 1.93, "Ca–N": 2.38}, "neighbours": {"Ca1": "4 N (2 at 2.40 and 2 at 2.49 Å) [CaN₄, with angles of 79, 94, 125 and 130°]", "Ca2": "5 N at 2.47 to 2.67 Å [distorted CaN₅ trigonal bipyramid]", "Ca3 and Ca4": "5 N at 2.38 to 2.58 Å", "Nb": "4 N (1 at 1.93, 1 at 1.94 and 2 at 1.97 Å) [NbN₄ tetrahedron, angles 104 to 115°]", "N1": "1 Nb at 1.94 Å and 3 Ca (2 at 2.45 and 1 at 2.47 Å)", "N2": "6 Ca at 2.38 to 2.58 Å", "N3 and N4": "1 Nb at 1.93 to 1.97 Å and 5 Ca at 2.42 to 2.67 Å"}, "shortest_distances_of_other_pairs_Å": {"Ca–Nb": 3.18, "Ca–Ca": 3.27}, "lowest_mixture_of_other_formulas": [{"formula": "Ca2NbN3", "space_group": "Cmc2_1", "share_of_atoms": 0.545, "formation_energy_eV_per_atom": -1.413, "structure_is_from": "our own calculations"}, {"formula": "Ca3N2", "space_group": "Ia-3", "share_of_atoms": 0.455, "formation_energy_eV_per_atom": -0.953, "structure_is_from": "the Materials Project"}], "energy_above_that_mixture_meV_per_atom": -67}, "structure": {"cell": {"a": 6.134, "b": 16.93, "c": 6.881}, "sites": [["Ca", "4c", 0.0284, 0.25, 0], ["Ca", "4d", 0.1757, 0.081, 0.25], ["Ca", "4d", 0.4964, 0.2356, 0.25], ["Ca", "8e", 0.3113, 0.58, 0.0057], ["Nb", "4d", 0.2586, 0.4068, 0.25], ["N", "4d", 0.0417, 0.9431, 0.25], ["N", "4d", 0.1521, 0.6761, 0.25], ["N", "4d", 0.4629, 0.4935, 0.25], ["N", "8e", 0.3419, 0.157, 0.5218]], "relaxed_in": "r²SCAN", "before_relaxation": {"source": "a guess, made by putting other elements into another crystal's structure, and relaxing or resizing it with learned potentials", "space_group": "Pbcm", "cell": {"a": 6.122, "b": 16.916, "c": 6.893}, "sites": [["Ca", "4c", 0.0307, 0.25, 0], ["Ca", "4d", 0.1779, 0.0799, 0.25], ["Ca", "4d", 0.4981, 0.2363, 0.25], ["Ca", "8e", 0.3113, 0.5807, 0.0058], ["Nb", "4d", 0.2583, 0.4068, 0.25], ["N", "4d", 0.0458, 0.9413, 0.25], ["N", "4d", 0.1502, 0.6767, 0.25], ["N", "4d", 0.46, 0.4944, 0.25], ["N", "8e", 0.3445, 0.157, 0.522]]}}, "notes_on_the_results": {"notes": ["Through its 4 to 5 N, each Ca shares edges with 4 to 7 Ca and 0 to 1 Nb, and corners with 5 to 10 Ca (Ca–N–Ca 84 to 171°) and 2 to 4 Nb. Through its 4 N, Nb shares edges with 3 Ca, and corners with 12 Ca.", "Another structure of this formula, one from the Materials Project in space group Cm, lies 18 meV per atom above the crystal.", "The relaxed crystal is itself among the listed phases, one built by analogy with a form of Sr₅NbN₅.", "No moments survive from a start with parallel spins.", "The band gap is indirect, from the zone-boundary point k = (0.5, 0, 0) to Γ. The least direct gap lies at Γ. Here k is in the reciprocal axes of the conventional cell."]}, "run_times": {"relaxation_and_ground_state": ["The learned potential PET-MAD, first guess at the structure, which DFT may not use (44 atoms): 17 s on 4 vCPUs (AMD EPYC).", "r²SCAN single point, 2 runs (44 atoms): 17 s (18 k-points, spin-polarised) and 20 s (60 k-points) on 16 vCPUs (AMD EPYC).", "r²SCAN relaxation (44 atoms, 18 k-points, 6 steps): 18 s on 16 vCPUs (AMD EPYC).", "r²SCAN single point with band energies, 3 runs (44 atoms, 18 k-points): from 17 s (bands at 15 k-points) to 25 s (bands at 36 k-points) on 16 vCPUs, summing to 64 s.", "Together these used 33 vCPU-minutes."]}}